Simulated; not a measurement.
{"formula": "Tl4OSe", "space_group": "P2_1/m", "property": "orbital make-up of the electronic states", "method": {"name": "r²SCAN+rVV10, with Löwdin's projections of the states", "program": "our DFT code", "known_error": "In our tests on 61 crystals, our DFT code and VASP agreed within 0.05 eV on a centre and 1 point on a share nine times in ten, but another choice of orbitals often changes a share by 10 to 60% of itself, and typically moves a centre by 0.1 eV, or by 0.3 for an early metal's d and 0.7 for a metal's p."}, "notes": ["Our DFT code projects the states on free atoms' orbitals, made orthogonal by Löwdin's method, and our own script averages over energy, so counts and shares are approximate.", "A shell's centre is the mean energy of the middle 80% of its filled states, over all its element's atoms, and its marks are the means around their 10% and 90% points. Its count includes its share of the bonds, so a formally empty shell has one too.", "What a shell has below the lowest energy that is counted, as in the 2s bands of N, O and F, is left out, so its count can be short.", "Energies are from the valence-band top, and states are counted down to −12 eV, or −17 for Tl 6s. A shell may have gaps between its marks, so its centre is a mean and needn't be a level. Weight in a distant band can pull a mark far out, and the centre too.", "The shares of the highest filled and the lowest empty state are means over any states that are degenerate with them. Those within 0.3 eV can differ, since a flatter band nearby can outweigh that state.", "The rest of the states lies in shells that aren't named, such as most elements' outer s, or in no orbital, as between the atoms.", "These states are calculated without spin–orbit coupling, which would split Se 4p and Tl 6p."], "caution": "The crystal's structure or ground state is in some doubt; see the notes after the results.", "structure": {"cell": {"a": 7.154, "b": 6.87, "c": 7.027, "beta": 95.52}, "sites": [["Tl", "2e", 0.0746, 0.25, 0.3985], ["Tl", "2e", 0.8579, 0.25, 0.8835], ["Tl", "4f", 0.4058, 0.4986, 0.725], ["O", "2e", 0.8016, 0.25, 0.2016], ["Se", "2e", 0.2762, 0.25, 0.053]], "relaxed_in": "r²SCAN+rVV10", "starting_structure": "a calculated one from the Alexandria database"}, "values": {"filled_shells": {"Tl 6s": {"electrons_per_atom": 1.7, "centre_eV": -5.02, "lower_mark_eV": -6.9, "upper_mark_eV": -1.3}, "Tl 6p": {"electrons_per_atom": 1.0, "centre_eV": -3.25, "lower_mark_eV": -7.1, "upper_mark_eV": -1.2}, "O 2p": {"electrons_per_atom": 4.9, "centre_eV": -3.13, "lower_mark_eV": -6.6, "upper_mark_eV": -1.3}, "Se 4p": {"electrons_per_atom": 4.5, "centre_eV": -2.28, "lower_mark_eV": -5.7, "upper_mark_eV": -0.9}}, "shares_within_0.3_eV_of_the_valence_band_top_percent": {"Se 4p": 38, "Tl 6s": 32, "O 2p": 14, "Tl 6p": 14, "the rest": 2}, "shares_within_0.3_eV_of_the_conduction_band_bottom_percent": {"Tl 6p": 83, "Tl 6s": 7, "O 2p": 5, "Se 4p": 3, "the rest": 2}, "shares_of_the_highest_filled_state_percent": {"Se 4p": 39, "Tl 6s": 35, "O 2p": 16, "Tl 6p": 9, "the rest": 1}, "shares_of_the_lowest_empty_state_percent": {"Tl 6p": 88, "Tl 6s": 5, "O 2p": 5, "the rest": 2}}, "ground_state": {"method": "r²SCAN+rVV10", "program": "our DFT code", "energy_above_hull_meV_per_atom": 48, "magnetic_order": "none"}, "notes_on_the_results": {"notes": ["The remaining notes are on the crystal's structure and ground state.", "In r²SCAN+rVV10, a gap as narrow as this crystal's is often half the real one, or less."]}, "run_times": {"this_property": ["Our DFT code, r²SCAN+rVV10 single point with density of states (12 atoms, 100 k-points, 8×8×8 k-mesh for the density of states): 53 s on 16 vCPUs (Intel Xeon)."]}}